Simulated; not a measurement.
{"formula": "Y5As4P", "space_group": "I4/m", "property": "plasma frequency and Fermi velocity", "method": {"name": "r²SCAN", "program": "The DFT code and BoltzTraP2 26.3.1", "known_error": "In our tests on 28 metals, its plasma frequencies missed the measured ones by 13% in the median and were mostly too high, most of all in the magnets Fe and FeSn, at 1.7 and 2.6 times the measured."}, "notes": ["BoltzTraP2 interpolated the bands from 352 irreducible k-points. The sums over the Fermi surface are at 300 K, without spin–orbit coupling. The plasma frequency is Drude's, unscreened. All electrons are taken to have one mean free path λ, which isn't calculated. Correlations that make electrons heavier are left out."], "structure": {"cell": {"a": 9.164, "c": 5.798}, "sites": [["Y", "2a", 0, 0, 0], ["Y", "8h", 0.2037, 0.4013, 0], ["As", "8h", 0.0991, 0.7, 0], ["P", "2b", 0, 0, 0.5]], "relaxed_in": "r²SCAN", "starting_structure": "a calculated one from the Alexandria database"}, "values": {"plasma_frequency_eV": 1.73, "rms_fermi_velocity_1e5_m_per_s": 6.09, "resistivity_times_mean_free_path_1e-16_ohm_m2": 102, "lowest_plasma_frequency_eV": 1.72, "highest_plasma_frequency_eV": 1.73, "resistivity_times_mean_free_path_along_best_axis_1e-16_ohm_m2": 101, "resistivity_times_mean_free_path_along_worst_axis_1e-16_ohm_m2": 103}, "ground_state": {"method": "r²SCAN", "program": "dft", "energy_above_hull_meV_per_atom": 3, "magnetic_order": "none"}, "notes_on_the_results": {"notes": ["The plasma frequency is 1.73 eV in the ab plane and 1.72 along c, with a root mean square of 1.73. On their own k-mesh, these sums have 0.075 states per eV and atom at the Fermi level.", "The resistivity times λ is 101 × 10⁻¹⁶ Ω m² in the ab plane and 103 along c, with a harmonic mean of 102."]}, "run_times": {"this_property": ["r²SCAN single point with band energies (10 atoms, 180 k-points, bands at 50 k-points): 17 s on 4 vCPUs (AMD EPYC).", "r²SCAN single point with band energies, 4 runs (10 atoms, 180 k-points): from 10 s (bands at 125 k-points) to 19 s (bands at 320 k-points) on 16 vCPUs (AMD EPYC), summing to 61 s.", "BoltzTraP2, band interpolation and Boltzmann transport, 3 runs (10 atoms, 5 bands): from 5 s (352 irreducible k-points) to 6 s (125 irreducible k-points) on 4 vCPUs (AMD EPYC), summing to 17 s.", "Together these used 19 vCPU-minutes."]}}